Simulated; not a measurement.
{"formula": "CsRb2OsO4", "space_group": "I-4m2", "property": "effective masses", "method": {"name": "r²SCAN without spin–orbit coupling or phonons, as the bare bands' conductivity masses, averaged over each edge's carriers at 300 K", "program": "The DFT code and BoltzTraP2 26.3.1"}, "notes": ["A carrier's mass is the harmonic mean over directions.", "The distance to the next band is the least at one k-point, among the states within 0.1 eV of the edge.", "The masses are averaged over magnetic domains.", "Spin–orbit coupling on its heavy atoms can change the masses markedly.", "The moments are held in their order, which a real crystal may have lost at 300 K. Another order, even of nearly the same energy, can halve or double a heavy mass.", "The remaining notes are on the crystal's structure and ground state.", "The magnetic orders were compared without spin–orbit coupling, which is strong on Os, and can change which is lowest.", "r²SCAN can choose the wrong magnetic order, or give one to a crystal that really has none."], "caution": "Some of these results are doubtful; see the notes after them.", "values": {"electron_mass_mₑ": 8.3, "electron_masses_by_direction_mₑ": {"in the ab plane": 6.9, "along c": 14}, "electron_density_of_states_mass_mₑ": 6.1, "effective_density_of_conduction_states_at_300_K_per_cm3": 3.7e+20, "distance_to_the_next_conduction_band_of_its_spin_eV": 0.21, "hole_mass_mₑ": 28, "hole_masses_by_direction_mₑ": {"in the ab plane": 27, "along c": 30}, "hole_density_of_states_mass_mₑ": 19, "effective_density_of_valence_states_at_300_K_per_cm3": 2.2e+21, "distance_to_the_next_valence_band_of_its_spin_eV": 1.58}, "structure": {"cell": {"a": 6.616, "c": 7.753}, "sites": [["Cs", "2a", 0, 0, 0], ["Rb", "2b", 0, 0, 0.5], ["Rb", "2c", 0, 0.5, 0.25], ["Os", "2d", 0, 0.5, 0.75], ["O", "8h", 0.3035, 0.8035, 0.25]], "relaxed_in": "r²SCAN", "starting_structure": "a calculated one from the Alexandria database"}, "ground_state": {"method": "r²SCAN", "program": "dft", "energy_above_hull_meV_per_atom": 6, "magnetic_order": "antiferromagnetic", "kind_of_order_is_decided_in_this_method": false}, "notes_on_the_results": {"notes": ["The gap of these bands, 0.41 eV, is well under HSE06's, 1.76, but HSE06 can overstate the gaps of such compounds, so either may be the nearer.", "The real crystal may be a metal, without these band edges.", "The magnetic cell is twice as large as the crystal's primitive cell. That folds the bands, so the next band can be the same one, brought from another wavevector.", "The remaining notes are on the crystal's structure and ground state.", "The magnetic order is undecided, since the lowest states are too close to rank with confidence.", "The gap depends on the order: in r²SCAN and on the same k-points, another state, with a net moment of 1.0 μB per formula unit, has a gap that is 0.12 eV narrower.", "A distortion to a lower symmetry strains the crystal by up to 0.8% and shifts atoms by up to 0.03 Å, which is averaged out in the structure that is given.", "Without a U, the gap in r²SCAN of a compound with moments on an open d shell can be several times too narrow."], "on_the_method": {"known_error": "We have no test on magnets or on bands as narrow as its electrons' and holes', whose masses depend strongly on the functional, and whose real carriers often hop as small polarons."}}, "run_times": {"this_property": ["r²SCAN single point with band energies, 5 runs (16 atoms, 108 k-points, spin-polarised): from 11 s (bands at 42 k-points) to 2.9 min (bands at 320 k-points) on 16 vCPUs, summing to 5.6 min.", "BoltzTraP2, band interpolation and Boltzmann transport (16 atoms, 8 bands, 121 irreducible k-points): 3 s on 4 vCPUs (Intel Xeon).", "Together these used 90 vCPU-minutes."]}}